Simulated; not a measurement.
{"formula": "ScRu2Ge", "space_group": "P4/mmm", "property": "Bader charges", "method": {"name": "r²SCAN, with Bader's analysis of the density", "program": "our DFT code", "known_error": "In our tests on over 100 crystals, our DFT code's and VASP's mean charges of an element differed by 0.01 e in the median, and by about 0.3 e at most, in perchlorates, where our DFT code's match a calculation with all the electrons."}, "notes": ["A Bader charge is not an oxidation state: in a salt it's usually smaller, and in an alloy it also counts how the atoms share the space.", "Our own script averages the atoms' charges, and gives any maximum of the density on a bond between two like atoms of a non-metal or metalloid to those atoms.", "Electrons between the atoms, as in an electride, count as an atom's unless the density has a maximum there."], "structure": {"cell": {"a": 4.3, "c": 3.153}, "sites": [["Sc", "1a", 0, 0, 0], ["Ru", "2e", 0, 0.5, 0.5], ["Ge", "1c", 0.5, 0.5, 0]], "relaxed_in": "r²SCAN", "starting_structure": "a calculated one from the Alexandria database"}, "values": {"mean_charges_e": {"Sc": 1.5, "Ru": -0.75, "Ge": 0.0}, "mean_basin_volumes_Å3": {"Sc": 9.1, "Ru": 17.5, "Ge": 14.2}}, "ground_state": {"method": "r²SCAN", "program": "our DFT code", "energy_above_hull_meV_per_atom": 62, "magnetic_order": "none"}, "run_times": {"this_property": ["Our DFT code, r²SCAN single point with Bader charges (4 atoms, 3,564 k-points): 19 s on 4 vCPUs (AMD EPYC)."]}}